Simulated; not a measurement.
{"formula": "LiSH·H2O", "space_group": "C2/m", "property": "Bader charges", "method": {"name": "r²SCAN+rVV10, with Bader's analysis of the density", "program": "our DFT code", "known_error": "In our tests on over 100 crystals, our DFT code's and VASP's mean charges of an element differed by 0.01 e in the median, and by about 0.3 e at most, in perchlorates, where our DFT code's match a calculation with all the electrons."}, "notes": ["Sites are numbered by element in the order of the structure's list, and are given only where an element's atoms differ by 0.05 e or more.", "A Bader charge is not an oxidation state: in a salt it's usually smaller, and in an alloy it also counts how the atoms share the space.", "Our own script averages the atoms' charges, and gives any maximum of the density on a bond between two like atoms of a non-metal or metalloid to those atoms.", "The remaining notes are on the crystal's structure and ground state.", "The gap in r²SCAN+rVV10 is typically 20 to 30% too narrow, by our tests."], "structure": {"cell": {"a": 8.798, "b": 9.011, "c": 3.584, "beta": 105.17}, "sites": [["Li", "4g", 0, 0.1658, 0], ["O", "4h", 0, 0.2701, 0.5], ["H", "4i", 0.2757, 0, 0.8305], ["H", "8j", 0.0912, 0.3382, 0.584], ["S", "4i", 0.2306, 0, 0.1617]], "relaxed_in": "r²SCAN+rVV10", "starting_structure": "a calculated one, made by putting other elements into a structure from the Materials Project or the Crystallography Open Database and relaxing it with the learned potential PET-OMat"}, "values": {"mean_charges_e": {"Li": 0.9, "O": -1.32, "H": 0.39, "S": -0.74}, "charges_of_unlike_sites_e": {"H1": -0.02, "H2": 0.59}, "mean_basin_volumes_Å3": {"Li": 3.5, "O": 20.4, "H": 3.6, "S": 33.8}}, "ground_state": {"method": "r²SCAN+rVV10", "program": "our DFT code", "energy_above_hull_meV_per_atom": 0, "magnetic_order": "none"}, "run_times": {"this_property": ["Our DFT code, r²SCAN+rVV10 single point with Bader charges (12 atoms, 288 k-points): 3 s on 16 vCPUs (AMD EPYC)."]}}